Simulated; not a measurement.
{"formula": "BaZnP2", "space_group": "I4/mmm", "property": "electric field gradients and quadrupole couplings", "method": {"name": "r²SCAN", "program": "dft", "known_error": "In our tests on 74 crystals, 83 quadrupole couplings of various elements lay typically 10% from the measured ones, and within 25% four times in five, though small ones can be far off."}, "notes": ["The gradients are for atoms at rest. Vzz is the tensor's principal value of largest size. A coupling is the size of eQVzz/h, for the isotope's tabulated quadrupole moment Q (Stone, IAEA, INDC(NDS)-0833, 2021). A site's number counts its element's sites in the structure's order."], "caution": "Some of these results are doubtful; see the notes after them.", "structure": {"cell": {"a": 3.963, "c": 23.203}, "sites": [["Ba", "4e", 0, 0, 0.1113], ["Zn", "4d", 0, 0.5, 0.25], ["P", "4c", 0, 0.5, 0], ["P", "4e", 0, 0, 0.3124]], "relaxed_in": "r²SCAN", "starting_structure": "a guess, made by putting other elements into another crystal's structure, and relaxing or resizing it with learned potentials"}, "values": {"sites": {"Ba": {"Vzz_1e21_V_per_m2": -6.4, "asymmetry": 0.0, "isotope": "137Ba", "quadrupole_coupling_size_MHz": 36.5, "highest_NQR_line_MHz": 18.3}, "Zn": {"Vzz_1e21_V_per_m2": -0.85, "asymmetry": 0.0, "Vzz_axis": "along c", "isotope": "67Zn", "quadrupole_coupling_size_MHz": 2.52, "highest_NQR_line_MHz": 0.756}, "P1": {"Vzz_1e21_V_per_m2": -17.9, "asymmetry": 0.17}, "P2": {"Vzz_1e21_V_per_m2": 0.31, "asymmetry": 0.0}}}, "ground_state": {"method": "r²SCAN", "program": "dft", "energy_above_hull_meV_per_atom": 165, "magnetic_order": "none"}, "notes_on_the_results": {"notes": ["At Ba, P1 and P2, a coarser mesh of k-points may change the gradient by up to a quarter, or by 0.04 × 10²¹ V/m² where it is small."]}, "run_times": {"this_property": ["r²SCAN single point with electric field gradients (8 atoms, 2,304 k-points): 7 s on 16 vCPUs (AMD EPYC).", "r²SCAN single point with electric field gradients (8 atoms, 1,024 k-points): 20 s on 4 vCPUs (AMD EPYC).", "Together these used 3.2 vCPU-minutes."]}}